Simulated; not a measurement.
{"formula": "MgHfO3", "space_group": "R3c", "property": "Seebeck coefficient against doping and temperature", "of": {"carriers": "electrons"}, "method": {"name": "Boltzmann equation at a constant relaxation time, on HSE06's bands with spin–orbit coupling, as our own script fitted them to its levels and r²SCAN's", "program": "The DFT code and BoltzTraP2 26.3.1"}, "notes": ["BoltzTraP2 interpolated the bands from 184 k-points that symmetry leaves distinct, and misses further points near the edges by about 1 meV.", "Each mass is that of one parabolic band with as many electrons and the same conductivity or Seebeck coefficient.", "The values without an axis are for grains of all orientations side by side.", "While one sign of carrier conducts, the coefficient depends on how the relaxation time changes with energy, and not on its length. The second set of values has scattering in proportion to the density of states, which in doped crystals missed measurements by more, nearly always falling short, and sometimes had the wrong sign.", "Doping only moves the Fermi level in the static crystal's bands, which is crude at 10²¹ per cm³. Phonon drag and polarons are left out, and whether the crystal can be so doped or so heated isn't calculated.", "The remaining notes are on the crystal's structure and ground state.", "The gap in r²SCAN is typically 20 to 30% too narrow, by our tests."], "caution": "Some of these results are doubtful; see the notes after them.", "values": {"net_doping_per_cm3": [1e+18, 1e+19, 1e+20, 1e+21], "seebeck_coefficient_microvolt_per_K": {"300 K": [-535, -350, -232, -153], "600 K": [-775, -577, -385, -213], "900 K": [-837, -639, -441, -250]}, "seebeck_coefficient_with_scattering_by_density_of_states_microvolt_per_K": {"300 K": [-400, -209, -47, 55], "600 K": [-580, -382, -190, -31], "900 K": [-671, -473, -277, -101]}, "seebeck_coefficient_by_axis_microvolt_per_K": {"a": {"300 K": [-546, -362, -244, -158], "600 K": [-781, -584, -391, -215], "900 K": [-838, -640, -442, -249]}, "c": {"300 K": [-503, -317, -191, -131], "600 K": [-747, -550, -360, -202], "900 K": [-833, -635, -438, -253]}}, "conductivity_over_relaxation_time_1e18_per_ohm_m_s": {"300 K": [0.03, 0.29, 2.2, 14], "600 K": [0.014, 0.14, 1.3, 12], "900 K": [0.011, 0.11, 1.1, 10]}, "conductivity_over_relaxation_time_by_axis_1e18_per_ohm_m_s": {"a": {"300 K": [0.034, 0.32, 2.5, 17], "600 K": [0.017, 0.17, 1.6, 14], "900 K": [0.013, 0.13, 1.3, 12]}, "c": {"300 K": [0.024, 0.23, 1.6, 7.5], "600 K": [0.0083, 0.082, 0.78, 6.2], "900 K": [0.0059, 0.059, 0.59, 5.4]}}, "fermi_level_above_the_conduction_band_bottom_eV": {"300 K": [-0.08, -0.02, 0.05, 0.13], "600 K": [-0.29, -0.17, -0.05, 0.08], "900 K": [-0.52, -0.34, -0.16, 0.03]}, "conductivity_mass_in_electron_masses": {"300 K": [0.92, 0.97, 1.3, 2.0], "600 K": [2.0, 2.0, 2.1, 2.4], "900 K": [2.6, 2.6, 2.6, 2.8]}, "seebeck_mass_in_electron_masses": {"300 K": [1.4, 1.5, 2.7, 6.3], "600 K": [4.4, 4.4, 4.6, 5.4], "900 K": [4.8, 4.8, 4.8, 4.9]}, "highest_power_factor_over_relaxation_time_1e10_W_per_m_K2_s": {"300 K": 32, "600 K": 53, "900 K": 63}, "doping_at_that_power_factor_per_cm3": {"300 K": 1e+21, "600 K": 1e+21, "900 K": 1e+21}, "seebeck_coefficient_at_that_power_factor_microvolt_per_K": {"300 K": -153, "600 K": -213, "900 K": -250}, "gap_of_these_bands_eV": 6.9}, "structure": {"cell": {"a": 5.262, "c": 14.206}, "sites": [["Mg", "6a", 0, 0, 0], ["Hf", "6a", 0, 0, 0.2106], ["O", "18b", 0.0345, 0.3618, 0.2739]], "relaxed_in": "r²SCAN", "starting_structure": "a calculated one, made by putting other elements into a structure from the Materials Project or the Crystallography Open Database and relaxing it with the learned potential PET-OMat"}, "ground_state": {"method": "r²SCAN", "program": "dft", "energy_above_hull_meV_per_atom": 32, "magnetic_order": "none"}, "notes_on_the_results": {"notes": ["The bands are r²SCAN's, corrected by a fit to HSE06's own levels at 40 k-points. Near the edges the fit misses a point that is left out of it by about 3 meV, on average.", "The bands have a gap of 6.90 eV, against a gap of 5.84 eV in r²SCAN with spin–orbit coupling.", "Within 0.3 eV of their bottom, the conduction bands have minima at Γ (one valley), at a point near k = (0.33, 0.33, 0) (6 valleys, in one spin–orbit branch, 0.10 eV higher), at a point near k = (0.31, 0.31, 0) (6 valleys, in one spin–orbit branch, 0.13 eV higher) and at a point near k = (0.36, 0.27, 0.51) (6 valleys, in one spin–orbit branch, 0.29 eV higher). Here k is in the reciprocal axes of the conventional cell. Valleys with a barrier of under 15 meV between them count as one. Where the coupling parts the spins, a valley that is named for a point may lie beside it.", "The highest power factor is sought among the dopings of 10¹⁷ to 10²¹ per cm³ that give the coefficient the carriers' own sign, and leave the Fermi level within 0.5 eV of the gap. At 300, 600 and 900 K it is still rising at one of those limits."], "on_the_method": {"known_error": "In our only tests with gaps over 1 eV in r²SCAN, on three oxides and TiCoSb, whose gaps reach 2.2 eV, it fell short of all 14 measured coefficients, typically by a third."}}, "run_times": {"this_property": ["r²SCAN+SOC single point with band energies, 3 runs (10 atoms, 108 k-points): from 17 s (bands at 44 k-points) to 27 s (bands at 105 k-points) on 16 vCPUs (AMD EPYC), summing to 67 s.", "r²SCAN+SOC single point with band energies, 4 runs (10 atoms, 108 k-points): from 18 s (bands at 3 k-points) to 23 s (bands at 10 k-points) on 4 vCPUs (AMD EPYC), summing to 79 s.", "Gaussian-process model of a hybrid's correction to the bands, 3 runs: 2 s each on 4 vCPUs, summing to 6 s.", "HSE06+SOC single point with band energies, 2 runs (10 atoms, 50 k-points, light settings): 1.7 min (bands at 12 k-points) and 1.8 min (bands at 18 k-points) on 16 vCPUs.", "BoltzTraP2, band interpolation and Boltzmann transport (10 atoms, 24 bands, 184 irreducible k-points): 17 s on 4 vCPUs (Intel Xeon).", "BoltzTraP2, band interpolation and search for valleys (10 atoms, 24 bands, 184 irreducible k-points): 4 s on 4 vCPUs (Intel Xeon).", "Together these used 81 vCPU-minutes."]}}